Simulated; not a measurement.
{"series": "The ions of HfMe₂₋ₙ(OMe)ₙ, in the gas", "what_changes": "the number of Me ligands that OMe replaces, n", "about": "These values are gathered from the members' own records, and the series may have further members that aren't given here. A pair of members is compared in the methods that have both. The methods disagree on it if two put it in opposite orders, each by more than any stated margin, and it's otherwise too close to tell if one is within that margin. Signs are counted likewise. A percentage is null where the mean size is within the margin. Agreement between methods doesn't show that they're right.", "quantities": [{"quantity": "the vertical ionisation energy, in eV", "methods_and_checks": ["Single points in PySCF, in a triple-zeta basis with diffuse functions (quadruple zeta for CCSD(T)), on ωB97X-D3(BJ) structures, with a shared spin–orbit shift and, unless the value is vertical, zero-point energy. A member may never have been made. The check that follows covers only the members that are marked as within it. On 24 measured vertical ionisation energies of transition metals' compounds (d⁰ and d¹⁰ halides and oxides, metallocenes and two carbonyls), ωB97M-V is off by a mean of 0.22 eV (2.3%), which passes the limit of 5% that was set beforehand, as do its trends."], "members": [{"member": "HfMe2", "ωB97M-V": 6.67, "PBE0-D3(BJ)": 6.52, "r²SCAN-D4": 6.53, "B2GP-PLYP-D3(BJ)": 6.57, "CCSD(T)": 6.8}, {"member": "HfMe(OMe)", "ωB97M-V": 6.61, "PBE0-D3(BJ)": 6.37, "r²SCAN-D4": 6.19, "B2GP-PLYP-D3(BJ)": 6.48, "CCSD(T)": 6.69}, {"member": "Hf(OMe)2", "ωB97M-V": 6.79, "PBE0-D3(BJ)": 6.52, "r²SCAN-D4": 6.34, "B2GP-PLYP-D3(BJ)": 6.6, "CCSD(T)": 6.77}], "agreement": {"margin": 0.05, "all methods": {"on_each_member's_sign": {"agree": 3, "disagree": 0}, "on_each_pair's_order": {"agree": 2, "disagree": 1}}, "PBE0-D3(BJ) against ωB97M-V": {"on_each_member's_sign": {"agree": 3, "disagree": 0}, "on_each_pair's_order": {"agree": 2, "disagree": 0, "too_close_to_tell": 1}, "mean_difference": -0.22, "mean_absolute_difference_as_percent_of_the_mean_size": 3.3, "mean_absolute_difference_in_changes_between_members_as_percent_of_their_mean_size": 66.7}, "r²SCAN-D4 against ωB97M-V": {"on_each_member's_sign": {"agree": 3, "disagree": 0}, "on_each_pair's_order": {"agree": 2, "disagree": 1}, "mean_difference": -0.337, "mean_absolute_difference_as_percent_of_the_mean_size": 5.0, "mean_absolute_difference_in_changes_between_members_as_percent_of_their_mean_size": 172.2}, "B2GP-PLYP-D3(BJ) against ωB97M-V": {"on_each_member's_sign": {"agree": 3, "disagree": 0}, "on_each_pair's_order": {"agree": 2, "disagree": 0, "too_close_to_tell": 1}, "mean_difference": -0.14, "mean_absolute_difference_as_percent_of_the_mean_size": 2.1, "mean_absolute_difference_in_changes_between_members_as_percent_of_their_mean_size": 50.0}, "CCSD(T) against ωB97M-V": {"on_each_member's_sign": {"agree": 3, "disagree": 0}, "on_each_pair's_order": {"agree": 2, "disagree": 0, "too_close_to_tell": 1}, "mean_difference": 0.0633, "mean_absolute_difference_as_percent_of_the_mean_size": 1.1, "mean_absolute_difference_in_changes_between_members_as_percent_of_their_mean_size": 83.3}}}, {"quantity": "the adiabatic ionisation energy, in eV", "methods_and_checks": ["Single points in PySCF, in a triple-zeta basis with diffuse functions (quadruple zeta for CCSD(T)), on ωB97X-D3(BJ) structures, with a shared spin–orbit shift and, unless the value is vertical, zero-point energy. A member may never have been made. Each ion has the lowest form that any start reached. Other isomers weren't searched for, and may lie lower. The check that follows covers only the members that are marked as within it. On 23 measured adiabatic ionisation energies of transition metals' compounds (small oxides, carbonyls, Cp compounds and three monofluorides), ωB97M-V is off by a mean of 0.22 eV (2.9%), which passes the limit of 5% that was set beforehand, as do its trends."], "members": [{"member": "HfMe2", "ωB97M-V": 6.45, "PBE0-D3(BJ)": 6.26, "r²SCAN-D4": 6.23, "B2GP-PLYP-D3(BJ)": 6.34, "CCSD(T)": 6.6}, {"member": "HfMe(OMe)", "ωB97M-V": 6.27, "PBE0-D3(BJ)": 5.99, "r²SCAN-D4": 5.76, "B2GP-PLYP-D3(BJ)": 6.13, "CCSD(T)": 6.37}, {"member": "Hf(OMe)2", "ωB97M-V": 6.32, "PBE0-D3(BJ)": 6.01, "r²SCAN-D4": 5.74, "B2GP-PLYP-D3(BJ)": 6.15, "CCSD(T)": 6.35}], "agreement": {"margin": 0.05, "all methods": {"on_each_member's_sign": {"agree": 3, "disagree": 0}, "on_each_pair's_order": {"agree": 2, "disagree": 0, "too_close_to_tell": 1}}, "PBE0-D3(BJ) against ωB97M-V": {"on_each_member's_sign": {"agree": 3, "disagree": 0}, "on_each_pair's_order": {"agree": 2, "disagree": 0, "too_close_to_tell": 1}, "mean_difference": -0.26, "mean_absolute_difference_as_percent_of_the_mean_size": 4.1, "mean_absolute_difference_in_changes_between_members_as_percent_of_their_mean_size": 66.7}, "r²SCAN-D4 against ωB97M-V": {"on_each_member's_sign": {"agree": 3, "disagree": 0}, "on_each_pair's_order": {"agree": 2, "disagree": 0, "too_close_to_tell": 1}, "mean_difference": -0.437, "mean_absolute_difference_as_percent_of_the_mean_size": 6.9, "mean_absolute_difference_in_changes_between_members_as_percent_of_their_mean_size": 200.0}, "B2GP-PLYP-D3(BJ) against ωB97M-V": {"on_each_member's_sign": {"agree": 3, "disagree": 0}, "on_each_pair's_order": {"agree": 2, "disagree": 0, "too_close_to_tell": 1}, "mean_difference": -0.14, "mean_absolute_difference_as_percent_of_the_mean_size": 2.2, "mean_absolute_difference_in_changes_between_members_as_percent_of_their_mean_size": 33.3}, "CCSD(T) against ωB97M-V": {"on_each_member's_sign": {"agree": 3, "disagree": 0}, "on_each_pair's_order": {"agree": 2, "disagree": 0, "too_close_to_tell": 1}, "mean_difference": 0.0933, "mean_absolute_difference_as_percent_of_the_mean_size": 1.5, "mean_absolute_difference_in_changes_between_members_as_percent_of_their_mean_size": 66.7}}}, {"quantity": "the adiabatic electron affinity, in eV"}, {"quantity": "the peak of the total cross section for ionisation by electrons, in Å²", "methods_and_checks": ["The binary-encounter-Bethe (BEB) model, on PySCF's Hartree–Fock orbitals with its threshold moved to DFT's ionisation energy, or on G₀W₀'s levels from ωB97X-D3(BJ). Both have core potentials beyond Ne. On 1 measured peak cross section of a transition metal's compound, BEB on Hartree–Fock's levels is off by 0.30 Å² (2.0%), but that is too few to judge."], "members": [{"member": "HfMe2", "BEB on Hartree–Fock's levels": 12.1, "BEB on G₀W₀'s levels": 13.4}, {"member": "HfMe(OMe)", "BEB on Hartree–Fock's levels": 12.8, "BEB on G₀W₀'s levels": 14.4}, {"member": "Hf(OMe)2", "BEB on Hartree–Fock's levels": 13.6, "BEB on G₀W₀'s levels": 15.5}], "agreement": {"BEB on G₀W₀'s levels against BEB on Hartree–Fock's levels": {"on_each_member's_sign": {"agree": 3, "disagree": 0}, "on_each_pair's_order": {"agree": 3, "disagree": 0}, "mean_difference": 1.6, "mean_absolute_difference_as_percent_of_the_mean_size": 12.5, "mean_absolute_difference_in_changes_between_members_as_percent_of_their_mean_size": 40.0}}}, {"quantity": "the mean static electronic polarisability, in Å³", "methods_and_checks": ["ωB97M-V without its VV10 term, in PySCF, with all electrons in x2c-TZVPPall and diffuse functions. The polarisability is the electronic part alone, from the dipole in small static fields. The check that follows covers only the members that are marked as within it. On 16 measured polarisabilities (of hydrides, halides, three metallocenes and OsO4), ωB97M-V is off by a mean of 0.31 Å³ (3.6%), which passes the limit of 6% that was set beforehand, as do its trends."], "members": [{"member": "HfMe2", "ωB97M-V": 15.6}, {"member": "HfMe(OMe)", "ωB97M-V": 16.1}, {"member": "Hf(OMe)2", "ωB97M-V": 16.3}]}]}